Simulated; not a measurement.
{"step": "Ta(N(CH3)2)(NH)* → Ta(N(CH3)2)* + NH*", "face": "ε-TaN(10-11)", "about": "Part of a network of reactions for the thermal atomic layer deposition of TaN on itself. The slab was cut from the crystal at rev-vdW-DF2's lattice (a = 5.210, c = 2.913 Å), and is 9.2 Å thick, with its lowest 58% of atoms held and N outermost. In rev-vdW-DF2 it had the lowest surface energy of 12 endings with the film's own formula, of 4 low-index faces that aren't polar, each in its smallest cell. In rev-vdW-DF2's tests of this slab with Cl, CO and an adatom, a finer k-mesh than the energies' moved an energy of adsorption by up to 0.02 eV (0.7%), a wider cell (where the site was the same) by 0.006 eV (0.3%), and more held layers by 0.03 eV (1.1%), where the percentages are of those energies' mean size. Vibrations are taken on a rigid slab, so by the reduced mass the stretch of a bond to one of its N, other than H's, can be a quarter or more too low. The film is taken to be this form of the crystal, though it may grow in another, or be amorphous.", "method": "Plane-wave PAW DFT in our DFT code. rev-vdW-DF2 made the structures and vibrations, from starts that learned potentials proposed, and r²SCAN+rVV10, optB88-vdW and RPBE are single points on those structures. optB88-vdW is close kin to rev-vdW-DF2, so their agreement shows little, and RPBE has no dispersion, so it binds large fragments too weakly. A star marks what is adsorbed. Each fragment is alone in its cell on a clean face, where a film that grows is crowded and rough. Energies are electronic, with no zero-point energy unless they say so. The slab is Ta48N48, with its lowest 56 atoms held, in a cell of 1.12 nm² by 27.5 Å, with a dipole correction. Its k-mesh is 2×2 shifted for structures and 3×3 shifted for energies, which are extrapolated from a Gaussian smearing of 0.2 eV. Each energy had a search for lower electronic states. rev-vdW-DF2's also tested for a magnet, and the other methods have spin only where it found one. Wavenumbers are with the slab held still, so by the reduced mass the stretch of a bond to one of its atoms is too low, by up to about half where that atom is much the lighter. Reactants and products are each at their lowest found, and apart, from runs that aren't among those timed here. Atoms count as bonded within 1.22 times the sum of their covalent radii plus 0.1 Å, and hollows of different stacking aren't told apart.", "search": "The learned potential PET-MAD began 18 scans and 40 guesses with the bonds half made, and refined the lowest, which it also tried at 24 other places. Another learned potential climbed from 32 copies of the lowest tops. DFT tried 4 of the lowest paths, and a lower one may exist. Moves between sites and conformers are taken to be faster than the step. One calculator jumped between all these structures, which is the likely cause of any warning on its trajectory's energy.", "known_errors": ["Against 15 barriers of small molecules on Ru, Rh, Ir and NiAl, derived from measurements (three are those of functionals that match molecular beams, one of them RPBE), the mean absolute error was 0.41 eV (46% of the mean size) in rev-vdW-DF2, 0.50 (55%) in r²SCAN+rVV10, 0.35 (39%) in optB88-vdW and 0.16 (18%) in RPBE. On average rev-vdW-DF2 put the 7 from the gas 0.56 eV (77%) too low, the 5 splittings on the surface 0.29 eV (31%) too low and the 3 recombinations 0.28 eV (22%) too high. In rev-vdW-DF2, 29 differences between them of over 0.2 eV (0.87 on average) were 58% off, and 86% had the right sign. So rev-vdW-DF2 missed our pass mark (0.2 eV and 25%, with differences under 50% off and 85% right in sign). RPBE met it. Trends between faces are barely tested. No measured case had a halogen, a precursor or a large ligand, or was on Mo or a silicide.", "In all 26 whole reactions that were checked against tabulated enthalpies (of metal halides, carbonyls and RuO₄), all four methods put the way from the gaseous precursor to the film too far uphill, by a mean 1.6 to 1.9 eV a molecule (47% to 57% of the mean size). Their spread doesn't show this error, and how it's shared among the steps is unknown.", "A random 162 steps were searched again on PET-MAD alone, about three times as hard and from another seed. In rev-vdW-DF2 its top was over 0.1 eV lower (about 14% of a typical barrier) in 24, and that much higher in 11. Only 10 of the lower ones were converged saddles that lead to the products, and those were at most 0.5 eV lower.", "As a test of the program alone, VASP made r²SCAN+rVV10 single points on the same structures for 1099 steps of smaller fragments without spin. Its barriers differed from our DFT code's by a mean 0.004 eV (0.6% of their mean size), and by at most 0.03."], "outcome": "The top is a saddle that was converged on DFT's forces, with a negative curvature along its mode. DFT relaxations from its two sides gave the structures before and after it. Those could stop at 0.05 eV/Å, so either may be a shelf and no true minimum.", "top_above_the_reactants_eV": {"rev-vdW-DF2": 0.8, "r²SCAN+rVV10": 0.89, "optB88-vdW": 0.81, "RPBE": 0.43, "range": "0.46 eV, 63% of their mean size (0.09 eV without RPBE)"}, "reaction_energy_eV": {"rev-vdW-DF2": 0.3, "r²SCAN+rVV10": 0.35, "optB88-vdW": 0.32, "RPBE": -0.15, "range": "0.50 eV, 179% of their mean size (0.05 eV without RPBE)", "signs": "differ, but only by RPBE's"}, "rates": {"about": "By transition-state theory, at kT/h over the highest in free energy of the top and the two sides, with no tunnelling, diffusion or count of equivalent paths. Where two fragments meet, a constant is per site, and is to be multiplied by both coverages. The adsorbate's atoms vibrate harmonically on a rigid slab, with imaginary modes and those under 50 cm⁻¹ raised to that, which understates the entropy of what is loosely bound.", "°C": [200, 300, 400], "forward": {"rev-vdW-DF2_zero_point_change_to_the_top_eV": -0.01, "rev-vdW-DF2_prefactor_over_the_top_at_300_°C_per_s": "3.6e+13", "log10_rate_constant_per_s": {"rev-vdW-DF2": [5.2, 6.7, 7.7], "r²SCAN+rVV10": [4.1, 5.8, 7.0], "optB88-vdW": [5.0, 6.6, 7.7], "RPBE": [9.1, 9.9, 10.5], "range": [5.0, 4.1, 3.5], "range_without_RPBE": [1.1, 0.9, 0.7]}}, "backward": {"rev-vdW-DF2_zero_point_change_to_the_top_eV": -0.01, "rev-vdW-DF2_prefactor_over_the_top_at_300_°C_per_s": "1.6e+12", "log10_rate_constant_per_s": {"rev-vdW-DF2": [7.1, 8.0, 8.6], "r²SCAN+rVV10": [6.5, 7.5, 8.2], "optB88-vdW": [7.2, 8.0, 8.7], "RPBE": [6.1, 7.2, 7.9], "range": [1.1, 0.8, 0.8], "range_without_RPBE": [0.7, 0.5, 0.5]}}}, "in_rev-vdW-DF2": {"apart": {"Ta(N(CH3)2)(NH)*": "Ta to 1 N and 4 Ta; N to 1 Ta (×2)", "Ta(N(CH3)2)*": "Ta to 2 N and 4 Ta", "NH*": "N to 3 Ta"}, "along_the_path": {"before": {"eV_against_the_top_on_the_structures_mesh": -0.1, "parting_Ta1–N11_Å": 2.3, "bonded": "Ta to 2 N and 4 Ta; N to 2 Ta"}, "top": {"eV_against_the_top_on_the_structures_mesh": 0.0, "parting_Ta1–N11_Å": 3.33, "bonded": "Ta to 2 N and 4 Ta; N to 3 Ta"}, "after": {"eV_against_the_top_on_the_structures_mesh": -0.03, "parting_Ta1–N11_Å": 3.82, "bonded": "Ta to 2 N and 4 Ta; N to 3 Ta"}}, "at_the_top": {"bonds_to_the_slab_Å": {"Ta1–N(s)": [2.01, 2.05], "Ta1–Ta(s)": [2.83, 2.95, 2.98, 3.59], "N11–Ta(s)": [2.04, 2.22, 2.64]}, "own_bonds_Å": {"Ta1–N6": 1.99, "C2–N6": 1.46, "N6–C7": 1.45}, "bader_charge_e": -0.17, "bader_charges_e": {"Ta1": 1.37, "C2": 0.32, "N6": -1.17, "C7": 0.35, "N11": -1.41}, "work_function_eV": {"clean": 4.28, "with_it": 3.53}, "d_band_centre_of_the_bonded_atoms_when_clean_eV": 0.92, "largest_move_of_a_slab_atom_Å": 0.18, "wavenumbers_cm-1": "37 52 60 96 107 116 150 186 215 268 279 312 367 533 567 677 747 932 1042 1057 1114 1144 1246 1391 1406 1414 1428 1439 1462 2873 2879 2922 2929 2942 3006 3332", "structure_Å": "Ta1 0.00 0.00 1.01; C2 0.18 -1.06 3.71; H3 1.01 -1.70 4.07; H4 -0.38 -0.68 4.58; H5 -0.50 -1.71 3.13; N6 0.68 0.03 2.88; C7 1.58 0.92 3.58; H8 1.09 1.37 4.46; H9 1.92 1.72 2.91; H10 2.47 0.37 3.94; N11 -3.04 1.23 0.47; H12 -2.81 1.04 1.46; Ta(s) -1.92 0.38 -1.24; Ta(s) 0.18 -2.28 -0.85; Ta(s) 0.10 3.05 -0.87; N(s) 0.14 1.00 -0.77; Ta(s) 2.37 0.32 -0.51; N(s) -1.37 -1.22 0.18; Ta(s) -5.19 0.37 -0.80; Ta(s) -3.15 3.01 -0.52"}}, "doubts": ["Some of these results are doubtful; see the notes after them."], "notes_on_the_results": {"doubts": ["On a rigid slab the saddle has no imaginary mode, so its lowest one is left out of the rates."]}, "run_times": ["a search for a fragment's poses with the learned potential PET-MAD (108 atoms): 855 s on 16 vCPUs (AMD EPYC).", "a search for a step's saddles with the learned potential PET-MAD (108 atoms): 1,398 s on 16 vCPUs (Intel Xeon).", "rev-vdW-DF2 search for a saddle and its ends in our DFT code, with the learned potential PET-MAD choosing the steps, 2 runs (108 atoms): 1,662 to 2,096 s each on 16 vCPUs (AMD EPYC, Intel Xeon).", "rev-vdW-DF2 relaxation of a slab in our DFT code (96 atoms): 72 s on 16 vCPUs (AMD EPYC).", "rev-vdW-DF2 single point on a slab in our DFT code, with a search for lower electronic states, 3 runs (96 to 108 atoms): 88 to 1,114 s each on 16 vCPUs (AMD EPYC, Intel Xeon).", "r²SCAN+rVV10 single point on a slab in our DFT code, with a search for lower electronic states, 2 runs (96 to 108 atoms): 280 to 342 s each on 16 vCPUs (AMD EPYC).", "optB88-vdW single point on a slab in our DFT code, with a search for lower electronic states, 2 runs (96 to 108 atoms): 127 to 161 s each on 16 vCPUs (Intel Xeon).", "RPBE single point on a slab in our DFT code, with a search for lower electronic states, 2 runs (96 to 108 atoms): 103 to 152 s each on 16 vCPUs (Intel Xeon).", "searches for saddles and their ends with a learned potential, and not DFT (108 atoms): 26 s on one shared H100.", "rev-vdW-DF2 force constants of an adsorbate by finite differences in our DFT code, 2 runs (108 atoms): 1,635 to 3,029 s each on 16 vCPUs (Intel Xeon)."]}